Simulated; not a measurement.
{"formula": "HfPd2Zn3", "space_group": "P4mm", "property": "relaxed structure and formation energy", "method": {"name": "r²SCAN", "program": "dft", "known_error": "On alloys and other crystals with few anions or none in our tests, it missed measured formation enthalpies by 0.05 eV per atom and volumes by 1.5% on average. Its competing phases and elements may have used any of our builds. Put on one zero, their energies agreed within 0.13 meV per atom in nine of ten, but about one magnetic run in fifty ended in another state."}, "notes": ["A learned potential took the relaxation's first steps, and DFT finished it. No distortion of lower symmetry was looked for, except any that an order of spins or orbitals brings, so the crystal may be unstable against one.", "The values with spin–orbit coupling rest on a further run, with no atom moved and the spins started along c. All the others leave it out.", "The hull is built from a list of measured and predicted phases of these elements, in the same method. Most of those were relaxed by a learned potential and then loosely by DFT, which in a few left the potential's cell as it was.", "In our tests the cohesive energies of 22 transition metals missed by 0.4 eV per atom on average, and a compound carries its elements' errors in proportion.", "The states at the Fermi level are averaged over about 0.1 eV.", "A label such as Pd1 counts that element's sites, in the structure's order.", "The formation energy is relative to hcp Hf, fcc Pd (ferromagnetic in r²SCAN, unlike the real metal; the moments lower that metal by about 10 meV per Pd atom) and hcp Zn.", "Our list of phases has no other structure of this formula, so none was compared.", "r²SCAN can give a metal moments that are too large, or that the real one lacks, and can choose the wrong order."], "caution": "Some of these results are doubtful; see the notes after them.", "values": {"formation_energy_eV_per_atom": -0.432, "energy_above_hull_meV_per_atom": 86, "cohesive_energy_eV_per_atom": 3.59, "band_gap_eV": 0.0, "states_at_fermi_level_per_eV_per_atom": 0.44, "unenhanced_sommerfeld_coefficient_mJ_per_K2_per_mol_of_atoms": 1.03, "density_g_per_cm3": 10.6, "volume_Å3_per_atom": 15.34, "magnetic_order": "ferromagnetic", "kind_of_order_is_decided_in_this_method": false, "net_moment_μB_per_formula_unit": 0.47, "formation_energy_with_spin_orbit_eV_per_atom": -0.431, "band_gap_with_spin_orbit_eV": 0.0, "states_at_fermi_level_with_spin_orbit_per_eV_per_atom": 0.43, "dimensions_of_bonding": 3, "is_polar": true, "nearest_neighbours_Å": {"Pd–Zn": 2.64, "Zn–Zn": 2.66, "Hf–Pd": 2.82}, "neighbours": {"Hf": "5 Pd (4 at 2.82 and 1 at 3.13 Å), 5 Zn (4 at 2.87 and 1 at 3.08 Å) and 4 Hf at 3.20 Å", "Pd1": "9 Zn (8 at 2.64 and 1 at 2.76 Å) and 1 Hf at 3.13 Å", "Pd2": "5 Zn (4 at 2.66 and 1 at 2.81 Å), 4 Hf at 2.82 Å and 4 Pd at 3.20 Å", "Zn1": "4 Zn at 2.66 Å, 5 Pd (4 at 2.66 and 1 at 2.76 Å) and 1 Hf at 3.08 Å", "Zn2": "4 Pd at 2.64 Å, 5 Zn (1 at 2.73 and 4 at 3.20 Å) and 4 Hf at 2.87 Å", "Zn3": "5 Pd (4 at 2.64 and 1 at 2.81 Å) and 5 Zn (4 at 2.66 and 1 at 2.73 Å)"}, "lowest_mixture_of_other_formulas": [{"formula": "Hf6Pd8Zn15", "space_group": "Fm-3m", "share_of_atoms": 0.46, "formation_energy_eV_per_atom": -0.483, "structure_is_by_analogy": true}, {"formula": "HfPd2Zn", "space_group": "Pmmn", "share_of_atoms": 0.286, "formation_energy_eV_per_atom": -0.699, "structure_is_from": "OQMD"}, {"formula": "PdZn3", "space_group": "I4/mmm", "share_of_atoms": 0.254, "formation_energy_eV_per_atom": -0.376, "structure_is_from": "the Materials Project"}], "energy_above_that_mixture_meV_per_atom": 86}, "structure": {"cell": {"a": 3.201, "c": 8.98}, "sites": [["Hf", "1a", 0, 0, 0], ["Pd", "1a", 0, 0, 0.3489], ["Pd", "1b", 0.5, 0.5, 0.8131], ["Zn", "1a", 0, 0, 0.6566], ["Zn", "1b", 0.5, 0.5, 0.1967], ["Zn", "1b", 0.5, 0.5, 0.5002]], "relaxed_in": "r²SCAN", "before_relaxation": {"source": "a calculated one from the Open Quantum Materials Database", "space_group": "P4mm", "cell": {"a": 3.185, "c": 9.28}, "sites": [["Hf", "1a", 0, 0, 0], ["Pd", "1a", 0, 0, 0.3494], ["Pd", "1b", 0.5, 0.5, 0.8143], ["Zn", "1a", 0, 0, 0.6564], ["Zn", "1b", 0.5, 0.5, 0.1957], ["Zn", "1b", 0.5, 0.5, 0.499]]}}, "notes_on_the_results": {"notes": ["The magnetic order is undecided, since the lowest states are too close to rank with confidence."]}, "run_times": {"relaxation_and_ground_state": ["The learned potential PET-MAD, first guess at the structure, which DFT may not use (6 atoms): 22 s on 4 vCPUs (Intel Xeon).", "r²SCAN single point, 11 runs: from 5 s (6 atoms, 384 k-points, light settings) to 1.7 min (12 atoms, 192 k-points, spin-polarised, light settings) on 4 vCPUs, summing to 6.4 min.", "r²SCAN single point (12 atoms, 484 k-points, spin-polarised): 11 s on 16 vCPUs (AMD EPYC).", "r²SCAN relaxation (6 atoms, 384 k-points, spin-polarised, 6 steps): 22 s on 4 vCPUs (AMD EPYC).", "r²SCAN relaxation, 2 runs (spin-polarised, 5 steps): 12 s (6 atoms, 968 k-points) and 43 s (12 atoms, 484 k-points) on 16 vCPUs.", "r²SCAN single point with band energies (6 atoms, 968 k-points, bands at 234 k-points, spin-polarised): 25 s on 16 vCPUs (Intel Xeon).", "r²SCAN single point with density of states (6 atoms, 200 k-points, 1,600-point k-mesh for the density of states, spin-polarised): 18 s on 4 vCPUs (AMD EPYC).", "r²SCAN+SOC single point with density of states (6 atoms, 200 k-points, 1,600-point k-mesh for the density of states): 37 s on 16 vCPUs (Intel Xeon).", "Together these used 64 vCPU-minutes."]}}